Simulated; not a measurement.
{"material": "Ni₅Al₃ with Ga on 4 of 9 Al sites", "family": "alloyed compounds of solder joints and wire bonds", "design": {"compound": "Ni5Al3", "pad_additive": "none", "pad_percent": 40, "solder_additive": "Ga", "solder_percent": 50}, "formula": "Ni15Al5Ga4", "started_from": "a structure of the plain compound from a list of calculated crystals, which a learned potential may have relaxed", "space_group_of_that_start": "Cmmm", "method": "r²SCAN, at 0 K, with the cell and atoms relaxed and without spin–orbit coupling", "check_against_measurements": {"summary": "For plain compounds the change of volume passed its check against diffraction, where differences between two missed by 1.6 percentage points (root mean square, 106 crystals), or 2.1 for those of Fe and Co (19). So did an additive's effect on it in alloys without Fe or Co, missing by 0.8 in 10 series. The heat was compared with calorimetry on 52 crystals, and on 11 additions, whose effects it missed by 3.7 kJ for each mole of atoms, against a bar of 2.5, and the energy above rivals is unchecked.", "properties": {"change of volume": {"bar": "missed, with an error in an additive's effect of 1.01 percentage points in alloys with Fe or Co, the only ones that missed, against a bar of 1 and 1.7 for predicting no change", "least_change_taken_as_resolved": "2.2 percentage points"}, "heat of reaction": {"bar": "missed, with an error in a change of 11 kJ for each mole of atoms, against a bar of 8 and 27 for predicting no change", "least_change_taken_as_resolved": "11.1 kJ/mol of atoms"}}}, "warnings": "The compound is in the lowest of the ordered structures that were tried, which isn't always the one that is known, and it may form only when hot or under pressure. Most measured compounds of Cu, Ni, Fe and Co give out more heat than is calculated, so a positive heat needn't mean that one doesn't form. The rivals are the elements and a list of binary compounds, calculated in the same way, with no solid solutions or ternary compounds. Phonons aren't tested.", "volume_change_on_forming_from_the_solid_elements_percent": -12.94, "heat_of_formation_kJ_per_mole_of_atoms": -46.12, "energy_above_its_rivals_kJ_per_mole_of_atoms": -0.75, "rivals_lowest_mixture_by_shares_of_the_atoms": {"Ni5Al3": 0.556, "Ni5Ga3": 0.444}, "largest_move_of_an_atom_on_relaxing_angstrom": 0.02, "largest_strain_of_the_cells_shape_percent": 1.1, "passes_the_test_of_stability": true, "test_of_stability": "On relaxing, no atom moves by over 0.6 Å and the cell's shape strains by at most 12%. The crystal also lies at most 5 kJ for each mole of atoms above its rivals, or, if the compound without additives already lies above its own rivals, at most 5 kJ more than that.", "volume_cubic_angstrom_per_atom": 11.393, "density_g_per_cm3": 7.859, "structure_before_relaxing": {"cell_angstrom": [[5.2621, -3.2858, 0.0], [5.2621, 3.2858, 0.0], [-2.5848, 0.0, 7.893]], "symbols": ["Ga", "Al", "Al", "Ni", "Ni", "Ni", "Ni", "Ni", "Ga", "Al", "Al", "Ni", "Ni", "Ni", "Ni", "Ni", "Ga", "Al", "Ga", "Ni", "Ni", "Ni", "Ni", "Ni"], "fractional_positions": [[0.5, 0.5, 0.0], [0.42638, 0.42638, 0.64724], [0.24029, 0.24029, 0.01942], [0.0, 0.0, 0.0], [0.16667, 0.66667, 0.16667], [0.33333, 0.83333, 0.83333], [0.10966, 0.557, 0.83333], [0.557, 0.10966, 0.83333], [0.16667, 0.16667, 0.66667], [0.09305, 0.09305, 0.31391], [0.90695, 0.90695, 0.68609], [0.66667, 0.66667, 0.66667], [0.83333, 0.33333, 0.83333], [-0.0, 0.5, 0.5], [0.77633, 0.22367, 0.5], [0.22367, 0.77633, 0.5], [0.83333, 0.83333, 0.33333], [0.75971, 0.75971, 0.98058], [0.57362, 0.57362, 0.35276], [0.33333, 0.33333, 0.33333], [0.5, -0.0, 0.5], [0.66667, 0.16667, 0.16667], [0.443, 0.89034, 0.16667], [0.89034, 0.443, 0.16667]]}, "structure_after_relaxing": {"cell_angstrom": [[5.2351, -3.3252, -0.0189], [5.2351, 3.3252, -0.0189], [-2.5999, 0.0, 7.8635]], "symbols": ["Ga", "Al", "Al", "Ni", "Ni", "Ni", "Ni", "Ni", "Ga", "Al", "Al", "Ni", "Ni", "Ni", "Ni", "Ni", "Ga", "Al", "Ga", "Ni", "Ni", "Ni", "Ni", "Ni"], "fractional_positions": [[0.50001, 0.50001, -0.00144], [0.42568, 0.42568, 0.64709], [0.23961, 0.23961, 0.01966], [-0.0, -0.0, 0.00021], [0.1674, 0.66612, 0.16628], [0.3331, 0.83331, 0.83315], [0.10674, 0.55966, 0.83338], [0.55966, 0.10674, 0.83338], [0.16677, 0.16677, 0.66652], [0.09365, 0.09365, 0.31303], [0.90709, 0.90709, 0.68674], [0.66689, 0.66689, 0.66817], [0.83331, 0.3331, 0.83315], [-0.00033, 0.50085, 0.50012], [0.77414, 0.22561, 0.50051], [0.22561, 0.77414, 0.50051], [0.83438, 0.83438, 0.33256], [0.76026, 0.76026, 0.98062], [0.57301, 0.57301, 0.35427], [0.33229, 0.33229, 0.3333], [0.50085, -0.00033, 0.50012], [0.66612, 0.1674, 0.16628], [0.4409, 0.89286, 0.1662], [0.89286, 0.4409, 0.1662]]}, "additives_sites": "One ordered arrangement, the lowest that the learned potential PET-MAD found on relaxing candidates. It also gave the starting volume.", "unused_percentage": "Where the design's additive is \"none\", nothing is added, and the percentage beside it has no effect.", "run_times": ["search of arrangements with the learned potential PET-MAD, 2 runs (24 atoms): 51 to 54 s each on 16 vCPUs (AMD EPYC, Intel Xeon).", "r²SCAN relaxation of the cell, 2 runs (24 atoms): 495 to 629 s each on 16 vCPUs (AMD EPYC).", "r²SCAN bands in the DFT code (24 atoms): 117 s on 16 vCPUs (AMD EPYC)."]}